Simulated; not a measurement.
{"formula": "Sr3Sc2O6", "space_group": "I4/mmm", "property": "point defect", "of": {"defect": "F on O's site", "site": ["O", "8g", 0, 0.5, 0.0826]}, "method": {"name": "r²SCAN supercell at one k-point, searched from several starting structures in PBEsol, corrected for its size, and set against HSE06's band edges", "program": "VASP 6.6.1, with our DFT code for the band edges and the permittivity, and pydefect 0.10.1 for the correction"}, "notes": ["The remaining notes are on the crystal's structure and ground state.", "The gap in r²SCAN is typically 20 to 30% too narrow, by our tests."], "caution": "Some of these results are doubtful; see the notes after them.", "values": {"host_band_gap_eV": 4.04, "stable_charges": [1, 0], "further_charges_may_be_stable": true, "transition_levels": [{"charges": "+1/0", "above_valence_band_eV": null, "below_conduction_band_eV": null}], "formation_energy_with_fermi_level_at_valence_band_top_eV": {"+1": -3.14, "0": null}, "formation_energy_with_fermi_level_in_mid_gap_eV": -1.12, "growth_for_these_energies": {"favours_the_defect": "most", "chemical_potentials_from_elements_at_0_K_eV": {"F": -6.36, "O": -5.95}, "in_equilibrium_with": ["the phases into which the crystal would decompose, in its place", "elemental Sr", "solid SrO from the Materials Project", "solid SrF₂ from the Materials Project"]}, "unpaired_electrons": {"+1": 0, "0": 1}}, "structure": {"cell": {"a": 4.056, "c": 20.066}, "sites": [["Sr", "2a", 0, 0, 0], ["Sr", "4e", 0, 0, 0.1811], ["Sc", "4e", 0, 0, 0.3986], ["O", "4e", 0, 0, 0.3013], ["O", "8g", 0, 0.5, 0.0826]], "relaxed_in": "r²SCAN", "starting_structure": "a calculated one, made by putting other elements into a structure from the Materials Project or the Crystallography Open Database and relaxing it with the learned potential PET-OMat"}, "ground_state": {"method": "r²SCAN", "program": "our DFT code", "energy_above_hull_meV_per_atom": 35, "magnetic_order": "none"}, "notes_on_the_results": {"notes": ["Charges from +1 to −1 were calculated, in a supercell of 99 atoms whose images lie 12.2 Å apart. There, at one mean-value k-point, away from Γ, VASP relaxed ten defect structures with PBEsol, and then, with r²SCAN, the best at each charge that the defect held. A relaxation stops, often at its first step in the second functional, once it is predicted to gain under 4 meV more in the first or 8 meV in the second, and that gain is counted. One that runs out of steps may have up to 50 meV left. The size correction (after Kumagai and Oba) uses a static permittivity of 14 to 30 by axis. Of two sites it is on the one that is lowest at a charge of +1, by 0.27 eV in PBEsol. Its other charges were started only there, and on another site its levels may differ.", "Aligned by the mean electrostatic potential, HSE06's valence-band top lies 0.74 eV below r²SCAN's, and its conduction-band bottom 0.31 eV above r²SCAN's, whose gap is 3.00 eV with the supercell's settings. Unless it is said below, a deep level stays put while those edges move, so its depth changes by that edge's shift.", "It isn't known whether the defect can turn negative.", "At a charge of +1, it has 2 Sc at 2.15 Å and 2 Sr at 2.61 Å, where O had 2 Sc at 2.06 Å and 2 Sr at 2.62 Å. At a charge of 0 the defect has the localised electron. It is shared by two Sc, which close from 4.07 to 3.89 Å and hold 24% and 22% of its orbital.", "These energies put the crystal 35 meV per atom above its competing phases of other formulas, so it is taken as level with them, which narrows the chemical potentials' range or fixes them.", "The following capture's numbers are only for information, and aren't settled, since the energy of one of its two charges isn't. At a charge of 0 the defect can capture a hole from the valence-band top, which frees 3.62 eV. The atoms then move, by 2.0 amu^½ Å in mass-weighted distance, and give 0.89 eV to phonons, so the emission peaks at 2.73 eV. Of that relaxation, 0.34 eV is the correction for the cell's size, mostly for the ions' polarisation beyond it. The motion and its forces are only those within the cell. By the forces that set off that motion, the phonons' mean energy is 60 meV, and so the Huang–Rhys factor is 15. That makes the band 0.54 eV wide at half its height in the cold, and 0.60 eV at 300 K. The two states' parabolas cross 2.1 eV up, which is the classical barrier to capture without light. Any error in HSE06's gap passes into these energies.", "At a charge of −1 the extra electrons spread widely from each of the search's usual starting structures that settled in PBEsol, whose conduction band lies too low. So three distorted starting structures were relaxed again at a k-point where that band lies 0.34 eV higher. None gave a settled structure with those electrons localised in the gap. A DX centre isn't ruled out.", "At a charge of 0 the electron is loosely trapped. In our tests such ones came out up to 1.1 eV deeper than in HSE06, so that charge's energy and levels aren't settled.", "These numbers aren't settled, and are only for information. With the Fermi level at the valence-band top, the formation energy came out at 0.47 eV at a charge of 0. A localised carrier's energy is from an orbital of the distorted cell without it, and moves with its band edge from r²SCAN to HSE06. Counted from the valence-band top, the runs put the level (+1/0) at 3.62 eV.", "F₂ and O₂ are taken as no richer than at 1000 K and 1 bar, and all else is at 0 K. With the Fermi level less than 3.14 eV above the valence-band top its energy is below zero, so it would form until it had pushed the Fermi level back.", "Only the nearest neighbours are listed, so longer bonds may be left out. HSE06 often makes so wide a gap too narrow, by a few tenths of an eV or, in the widest, by over 2 eV, so levels may lie further from one edge or both than is given, and one just inside the true gap may be missed. The edges' error also passes into the formation energies of charged states, and of those with a shallow or localised carrier."], "on_the_method": {"known_error": "Twenty donors' levels were 0.15 eV from measured ones on average, but the seven deeper than 0.1 eV were 0.4 off and the worst 1.4; formation energies were 0.5 eV off for Schottky and Frenkel pairs, nearly all in halides, and a like calculation of neutral oxygen vacancies was 0.8 eV off."}}, "run_times": {"this_property": ["Our DFT code, r²SCAN single point (11 atoms, 64 k-points): 7 s on 4 vCPUs (AMD EPYC).", "Our DFT code, HSE06 single point with band energies (11 atoms, 49 k-points, bands at 2 k-points): 30 s on 16 vCPUs (AMD EPYC).", "Our DFT code, r²SCAN single point with band energies (11 atoms, 147 k-points, bands at 4 k-points): 10 s on 4 vCPUs (AMD EPYC).", "Our DFT code, r²SCAN DFPT Γ-point phonons, permittivity and Born charges with their ground state (11 atoms, 64 k-points, further k-points of its own for the field's response): 15 s on 16 vCPUs (AMD EPYC).", "pydefect, finite-size charge corrections, 12 runs: 2 to 3 s each on 4 vCPUs, summing to 28 s.", "Its runs, timed or not, include those on the perfect crystal, and any on an element, but not those behind its hull of competing phases."]}}